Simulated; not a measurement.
{"formula": "SrCu2(TeO3)2Cl2", "space_group": "P2_1", "property": "magnetic ground state among collinear orders", "method": {"name": "r²SCAN", "program": "dft", "known_error": "On insulators without a U in our tests, it told rightly whether a magnet has a net moment or is an antiferromagnet in 124 of 135, missed measured ordered moments by 0.4 μB on average, and gave an order to 9 of 22 that really have none. Its competing phases and elements may have used one too. Put on one zero, their energies agreed within 0.13 meV per atom in nine of ten, but about one magnetic run in fifty ended in another state."}, "notes": ["The moments are spins alone, and a site's is that within a sphere whose radius is about 0.4 of its atom's shortest bond.", "A label such as Cu1 counts that element's sites, in the structure's order.", "The values with spin–orbit coupling rest on a further run, with no atom moved and the spins started along c. All the others leave it out."], "caution": "Some of these results are doubtful; see the notes after them.", "structure": {"cell": {"a": 7.229, "b": 7.299, "c": 8.277, "beta": 96.81}, "sites": [["Sr", "2a", 0.1265, 0, 0.0619], ["Cu", "2a", 0.318, 0.9882, 0.5854], ["Cu", "2a", 0.3599, 0.5068, 0.086], ["Te", "2a", 0.131, 0.6389, 0.3847], ["Te", "2a", 0.3526, 0.3648, 0.7673], ["Cl", "2a", 0.0988, 0.7536, 0.767], ["Cl", "2a", 0.45, 0.2697, 0.3783], ["O", "2a", 0.1286, 0.1738, 0.6246], ["O", "2a", 0.1429, 0.6243, 0.1581], ["O", "2a", 0.1916, 0.8893, 0.3867], ["O", "2a", 0.2014, 0.3394, 0.9405], ["O", "2a", 0.4596, 0.1253, 0.7586], ["O", "2a", 0.4621, 0.943, 0.0631]], "relaxed_in": "r²SCAN", "starting_structure": "a calculated one from the Materials Project"}, "values": {"magnetic_order": "ferrimagnetic", "kind_of_order_is_decided_in_this_method": true, "net_moment_μB_per_formula_unit": 0.0, "site_moments_μB": {"Cu1": 0.65, "Cu2": -0.65, "Cl2": 0.07, "O1": 0.05, "O2": -0.06, "O3": 0.07, "O4": -0.09, "O6": -0.07}, "with_spin_orbit": {"sizes_of_spin_moments_μB": {"Cu": 0.64}}, "without_it_on_the_same_k_points": {"sizes_of_spin_moments_μB": {"Cu": 0.65}}, "list_of_orders": [{"order": "spins opposed in all of the Cu1–Cu2 pairs at 3.34 Å, none of the Cu2–Cu2 pairs at 4.50 Å, none of the Cu1–Cu1 pairs at 4.82 Å, all of the Cu1–Cu2 pairs at 5.63 Å and none at 5.88 Å", "energy_meV_per_magnetic_atom": -18.1}, {"order": "the ground state's order (spins opposed in all of the Cu1–Cu2 pairs at 3.34 Å, none of the Cu2–Cu2 pairs at 4.50 Å, none of the Cu1–Cu1 pairs at 4.82 Å, all of the Cu1–Cu2 pairs at 5.63 Å and all at 5.88 Å)", "energy_meV_per_magnetic_atom": -17.4}, {"order": "spins opposed in all of the Cu1–Cu2 pairs at 3.34 Å, none of the Cu2–Cu2 pairs at 4.50 Å, all of the Cu1–Cu1 pairs at 4.82 Å, none of the Cu1–Cu2 pairs at 5.63 Å and all at 5.88 Å", "energy_meV_per_magnetic_atom": -16.2}, {"order": "parallel spins", "energy_meV_per_magnetic_atom": 0}]}, "ground_state": {"method": "r²SCAN", "program": "dft", "energy_above_hull_meV_per_atom": 0}, "notes_on_the_results": {"notes": ["By their coarse meshes of k-points, the list's energies can be several meV off.", "Its opposed Cu moments are equal, as in an antiferromagnet, and it counts as ferrimagnetic only because no symmetry relates their sites. Spins are opposed in all of the Cu1–Cu2 pairs at 3.37 Å and in none of the Cu2–Cu2 pairs at 4.49 Å. The pairs that Cl bridges at over 140° are Cu–Cl–Cu at 5.64 Å (146°), all opposed.", "No state is clearly lower than this one, of those found from 19 collinear starts. The list's distances and energies, per Cu, are from rougher runs with fewer k-points, on the structure relaxed from parallel spins. With the two compared states relaxed and with the full k-points, this state lies 18.5 meV per Cu below parallel spins. The list leaves out further states, from −15.5 up.", "Without a U, the gap in r²SCAN of a compound with moments on an open d shell can be several times too narrow."]}}